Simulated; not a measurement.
{"material": "amorphous SiO₂/largely crystalline HfO₂ with an oxide layer of 75% Li and 25% Ca", "family": "dipole layers between amorphous silica and largely crystalline hafnia", "design": {"dopant": "Li", "codopant": "Ca", "share": 25}, "added_cations_1e14_per_cm2": {"Ca": 1.81, "Li": 5.44}, "method": "Learned potentials made this structure. NEP89 quenched the two films, and PET-MAD relaxed them, and then, with every mass set to 25 u, melted the middle of the stack at 5000 K, held it at 3200 K for 4.5 ps, cooled it to 1400 K in 9 ps and then to 100 K, and relaxed it. r²SCAN at 500 eV (PAW, Γ point, dipole correction) then relaxed it for up to 12 steps, towards 0.12 eV/Å. Atoms tagged 0 stayed where the potentials put them, and those tagged 2 moved as one body. The undoped stacks' and crystalline oxides' values were calculated beforehand in the DFT code, with the same PAW files. A threshold shift is the vacuum step of a blank, which is the same stack with a layer of HfO₂, less this stack's.", "check_against_measurements": "This method missed its check: for six elements, differences between mean shifts were 0.32 V off, where 0.25 was allowed and predicting no change gives 0.44. That supports a large change's direction, and not its size. The other quantities are unchecked. No measured shift was compared for Ca. No measured shift was compared for Li.", "limits": "There is no silicon channel, gate metal or fixed charge, and the layer was put at the interface by hand. The potentials have no explicit long-range electrostatics. PET-MAD's energies favour large dipoles more than r²SCAN's do, so it probably exaggerates differences between layers. The slab's free faces can set its gap. The melt's height is fixed by an assumed volume for each oxide, which the added thickness mostly repeats.", "note": "This is one small glass. Its step scatters from glass to glass by 0.6 to 1.2 V, depending on the layer, so only the mean of many is a prediction. A state's shares are as the DFT code divides it among the atoms, and another division would give other shares.", "zero_of_the_shifts": "The blank only adds HfO₂ to HfO₂, which should shift nothing, yet its vacuum step lies 0.26 ± 0.05 V from that of the stack with no layer, for an unknown cause. So the zero of these shifts is unsure by about that much, and those from the blank were mostly more negative than the measured ones.", "threshold_shift_of_all_cells_V": {"mean": -0.872, "standard_error": 0.086, "cells": 127, "mean_from_the_stack_with_no_layer": -0.613}, "r2SCAN": {"vacuum_step_hafnia_less_silica_eV": 0.391, "slab_gap_eV": 3.687, "highest_filled_state_shares": {"O": 0.96, "Si": 0.0, "Hf": 0.04, "Li": 0.0, "Ca": 0.0}, "lowest_empty_state_shares": {"O": 0.68, "Si": 0.26, "Hf": 0.01, "Li": 0.03, "Ca": 0.01}, "threshold_shift_V": -1.813, "largest_force_left_eV_per_angstrom": 0.113, "dopants": {"Ca": {"effective_coordination_number": 4.1, "oxygen_bond_angstrom": 2.327, "share_of_its_oxygens_on_Si": 0.78, "share_of_its_oxygens_on_Hf": 0.56}, "Li": {"effective_coordination_number": 3.02, "oxygen_bond_angstrom": 1.936, "share_of_its_oxygens_on_Si": 0.56, "share_of_its_oxygens_on_Hf": 0.56}}, "Si_O_Si_bridges": 41, "oxygens_on_one_Si": 14, "O_O_bonds": 0}, "structure_from_the_learned_potentials": {"cell_angstrom": [10.5, 10.5, 28.0], "elements": "O O Si O O O O O O Si Si O Si Si Si O O O Si O O O Si O O O Si Si O O Si O O O Si O Si O O Si O O O O O Si O Si O Si Si O O Si Si Si O O O O O Si O O O O Si Si O O O O Hf Hf O Hf O O Hf O Hf O O Hf Hf O Hf O Hf O O O O O O Hf O O O O O Hf O Hf O O Hf Hf O O Hf O O O O O O O O O Hf O O O O Hf O O Hf Hf Hf O O Hf O Hf Hf O O O O O Hf O O Li Li Li Li O Ca Li Ca Li O O O", "tags": "1000010001111101010001000001111010010001110111011001110010010001001010101112121211112221212222111111221111212121222121221211221211112222222211221111111111111", "positions_angstrom": [[5.192, 4.499, 10.273], [2.27, 1.735, 8.505], [4.449, 5.534, 6.307], [8.019, 7.15, 5.315], [8.524, 3.012, 6.539], [6.716, 0.77, 11.209], [5.318, 6.712, 5.566], [0.569, 9.319, 8.755], [6.514, 10.289, 7.805], [2.765, 0.723, 9.725], [0.49, 7.826, 13.265], [5.763, 8.603, 9.743], [8.036, 1.415, 11.956], [0.509, 0.167, 11.956], [6.81, 8.898, 8.622], [6.924, 8.633, 17.123], [5.598, 1.404, 5.942], [8.348, 9.009, 9.273], [6.651, 0.181, 6.207], [6.735, 7.722, 7.513], [9.37, 0.597, 7.958], [0.792, 1.116, 13.244], [8.494, 4.187, 7.652], [1.124, 5.967, 8.43], [9.398, 8.479, 7.006], [2.342, 7.92, 7.284], [1.857, 1.486, 6.917], [0.894, 2.545, 14.024], [4.089, 1.016, 10.589], [0.77, 6.421, 12.4], [6.042, 8.672, 15.75], [7.057, 4.287, 8.352], [2.931, 4.869, 11.814], [2.818, 5.676, 6.213], [5.484, 4.293, 8.697], [10.178, 2.536, 15.11], [4.62, 2.615, 6.44], [8.17, 0.663, 5.77], [8.886, 5.684, 7.236], [5.617, 8.038, 11.257], [9.462, 8.071, 13.69], [7.019, 7.378, 11.721], [1.88, 10.378, 6.685], [4.419, 6.932, 11.177], [9.383, 0.378, 11.704], [10.433, 5.124, 9.336], [4.791, 5.529, 7.903], [1.327, 4.944, 11.992], [5.063, 9.365, 12.022], [1.972, 9.331, 7.919], [1.638, 6.504, 6.964], [6.54, 9.953, 14.873], [8.457, 2.832, 11.36], [4.437, 5.347, 11.498], [9.27, 1.555, 6.635], [6.573, 7.714, 5.893], [9.266, 5.963, 10.015], [0.367, 1.914, 6.358], [4.869, 4.063, 5.708], [4.873, 1.263, 13.072], [4.868, 2.918, 8.041], [9.285, 6.987, 6.353], [3.149, 9.836, 8.911], [5.473, 5.093, 12.686], [9.59, 3.572, 8.68], [6.321, 9.27, 5.42], [5.173, 0.477, 11.718], [9.541, 9.507, 8.262], [1.436, 0.696, 10.72], [3.066, 2.214, 6.12], [0.76, 4.388, 10.543], [0.346, 6.641, 5.962], [5.327, 1.667, 18.266], [8.495, 3.605, 15.632], [4.075, 3.34, 17.699], [3.235, 0.669, 21.148], [6.785, 0.53, 18.97], [8.484, 9.76, 20.669], [3.261, 3.926, 15.902], [6.733, 7.355, 22.682], [5.876, 1.444, 14.785], [1.444, 2.996, 17.671], [10.185, 5.431, 18.937], [5.725, 5.353, 14.702], [10.234, 5.916, 21.159], [3.23, 4.542, 22.633], [8.488, 3.252, 22.256], [7.106, 2.367, 16.075], [4.986, 8.503, 22.253], [5.265, 5.679, 16.74], [1.486, 7.032, 20.867], [4.983, 1.787, 20.862], [4.985, 7.034, 20.864], [3.232, 9.793, 22.616], [1.945, 5.49, 16.698], [8.464, 9.738, 18.331], [4.376, 8.654, 15.971], [4.791, 0.84, 16.48], [9.635, 8.25, 18.345], [2.311, 8.328, 17.515], [10.233, 7.354, 22.682], [3.235, 5.916, 21.159], [1.611, 0.409, 16.503], [0.099, 1.449, 17.322], [6.355, 7.329, 14.84], [10.124, 0.538, 19.008], [6.734, 5.919, 21.156], [2.773, 7.19, 15.899], [10.238, 2.102, 22.676], [3.613, 0.644, 18.857], [8.485, 8.506, 22.254], [6.828, 5.866, 19.04], [8.49, 4.511, 20.676], [1.489, 1.786, 20.857], [1.48, 9.758, 20.669], [6.48, 3.337, 18.688], [6.737, 9.798, 22.625], [1.498, 7.808, 14.547], [4.99, 9.759, 20.67], [10.239, 4.544, 22.634], [3.191, 10.106, 17.196], [3.234, 2.099, 22.682], [9.214, 2.976, 17.574], [3.237, 5.659, 19.067], [4.98, 4.508, 20.677], [4.984, 3.252, 22.258], [3.623, 5.674, 14.762], [6.735, 4.545, 22.627], [5.072, 4.906, 18.549], [8.283, 4.346, 18.637], [1.502, 4.693, 18.548], [9.126, 0.169, 16.663], [8.483, 7.035, 20.865], [10.236, 0.667, 21.149], [6.734, 2.105, 22.678], [1.485, 8.502, 22.254], [6.734, 0.669, 21.151], [3.237, 7.352, 22.685], [10.234, 9.796, 22.624], [8.486, 1.786, 20.863], [0.858, 9.123, 12.281], [2.281, 2.689, 14.78], [1.487, 3.251, 22.255], [1.485, 4.507, 20.674], [7.722, 1.45, 13.557], [6.973, 6.717, 17.313], [7.687, 7.548, 13.492], [9.671, 6.681, 17.509], [0.904, 8.668, 18.98], [4.983, 3.412, 15.001], [8.871, 10.193, 14.57], [9.994, 2.657, 10.311], [7.636, 4.88, 11.75], [8.61, 7.587, 10.634], [0.738, 3.842, 13.034], [8.31, 5.281, 16.818], [7.624, 4.691, 14.172]]}, "structure_after_r2SCAN": {"cell_angstrom": [10.5, 10.5, 28.0], "elements": "O O Si O O O O O O Si Si O Si Si Si O O O Si O O O Si O O O Si Si O O Si O O O Si O Si O O Si O O O O O Si O Si O Si Si O O Si Si Si O O O O O Si O O O O Si Si O O O O Hf Hf O Hf O O Hf O Hf O O Hf Hf O Hf O Hf O O O O O O Hf O O O O O Hf O Hf O O Hf Hf O O Hf O O O O O O O O O Hf O O O O Hf O O Hf Hf Hf O O Hf O Hf Hf O O O O O Hf O O Li Li Li Li O Ca Li Ca Li O O O", "tags": "1000010001111101010001000001111010010001110111011001110010010001001010101112121211112221212222111111221111212121222121221211221211112222222211221111111111111", "positions_angstrom": [[5.233, 4.46, 10.26], [2.27, 1.735, 8.505], [4.449, 5.534, 6.307], [8.019, 7.15, 5.315], [8.524, 3.012, 6.539], [6.88, 0.639, 11.1], [5.318, 6.712, 5.566], [0.569, 9.319, 8.755], [6.514, 10.289, 7.805], [2.865, 0.733, 9.714], [0.744, 7.678, 13.175], [5.772, 8.533, 9.731], [8.233, 1.24, 11.84], [0.68, -0.004, 11.892], [6.81, 8.898, 8.622], [7.325, 8.489, 17.008], [5.598, 1.404, 5.942], [8.351, 9.0, 9.259], [6.651, 0.181, 6.207], [6.735, 7.722, 7.513], [9.37, 0.597, 7.958], [0.979, 0.883, 13.218], [8.494, 4.187, 7.652], [1.124, 5.967, 8.43], [9.398, 8.479, 7.006], [2.342, 7.92, 7.284], [1.857, 1.486, 6.917], [1.192, 2.353, 13.908], [4.219, 0.992, 10.55], [0.92, 6.241, 12.338], [6.398, 8.505, 15.666], [7.057, 4.287, 8.352], [3.101, 4.748, 11.834], [2.818, 5.676, 6.213], [5.484, 4.293, 8.697], [10.54, 2.373, 15.044], [4.62, 2.615, 6.44], [8.17, 0.663, 5.77], [8.886, 5.684, 7.236], [5.715, 8.002, 11.278], [9.731, 7.961, 13.622], [7.147, 7.392, 11.687], [1.88, 10.378, 6.685], [4.545, 6.862, 11.301], [9.564, 0.183, 11.599], [10.49, 5.068, 9.345], [4.791, 5.529, 7.903], [1.493, 4.781, 11.924], [5.15, 9.345, 12.004], [1.972, 9.331, 7.919], [1.638, 6.504, 6.964], [6.845, 9.799, 14.775], [8.659, 2.656, 11.24], [4.604, 5.266, 11.565], [9.27, 1.555, 6.635], [6.573, 7.714, 5.893], [9.346, 5.889, 10.072], [0.367, 1.914, 6.358], [4.869, 4.063, 5.708], [5.149, 1.257, 13.019], [4.868, 2.918, 8.041], [9.285, 6.987, 6.353], [3.149, 9.836, 8.911], [5.72, 4.948, 12.656], [9.59, 3.572, 8.68], [6.321, 9.27, 5.42], [5.335, 0.442, 11.671], [9.541, 9.507, 8.262], [1.552, 0.676, 10.697], [3.066, 2.214, 6.12], [0.918, 4.295, 10.447], [0.346, 6.641, 5.962], [5.743, 1.484, 18.257], [8.901, 3.478, 15.559], [4.496, 3.174, 17.646], [3.71, 0.44, 21.069], [7.229, 0.342, 18.884], [8.96, 9.532, 20.59], [3.525, 3.704, 15.871], [7.208, 7.127, 22.604], [6.205, 1.323, 14.734], [1.91, 2.893, 17.395], [10.657, 5.227, 18.866], [6.063, 5.173, 14.697], [10.709, 5.688, 21.08], [3.706, 4.314, 22.554], [8.963, 3.023, 22.177], [7.527, 2.212, 15.936], [5.461, 8.275, 22.175], [5.789, 5.525, 16.696], [1.961, 6.804, 20.788], [5.458, 1.559, 20.784], [5.46, 6.806, 20.786], [3.707, 9.564, 22.537], [2.315, 5.369, 16.65], [8.904, 9.568, 18.243], [4.736, 8.477, 15.907], [5.208, 0.673, 16.457], [10.036, 8.058, 18.231], [2.661, 8.172, 17.417], [10.708, 7.126, 22.603], [3.71, 5.687, 21.081], [2.084, 0.288, 16.4], [0.521, 1.27, 17.212], [6.681, 7.167, 14.748], [10.599, 0.351, 18.901], [7.209, 5.69, 21.078], [3.086, 7.054, 15.798], [10.713, 1.874, 22.597], [4.02, 0.447, 18.812], [8.96, 8.278, 22.175], [7.305, 5.668, 18.967], [8.965, 4.282, 20.598], [1.964, 1.558, 20.778], [1.955, 9.53, 20.59], [6.936, 3.149, 18.588], [7.212, 9.57, 22.547], [1.811, 7.635, 14.403], [5.465, 9.531, 20.591], [10.714, 4.316, 22.555], [3.609, 9.934, 17.141], [3.71, 1.87, 22.604], [9.645, 2.79, 17.487], [3.691, 5.472, 18.981], [5.455, 4.28, 20.598], [5.459, 3.023, 22.179], [3.988, 5.502, 14.788], [7.21, 4.317, 22.549], [5.532, 4.724, 18.472], [8.735, 4.164, 18.572], [1.966, 4.502, 18.485], [9.572, 0.0, 16.565], [8.958, 6.807, 20.786], [10.712, 0.439, 21.071], [7.21, 1.876, 22.6], [1.96, 8.274, 22.175], [7.21, 0.441, 21.072], [3.712, 7.124, 22.606], [10.709, 9.568, 22.546], [8.961, 1.558, 20.784], [1.089, 8.951, 12.132], [2.622, 2.575, 14.548], [1.962, 3.023, 22.176], [1.96, 4.279, 20.595], [7.978, 1.277, 13.437], [7.452, 6.567, 17.257], [7.943, 7.468, 13.41], [10.15, 6.468, 17.432], [1.317, 8.479, 18.888], [5.296, 3.241, 15.013], [9.152, 10.074, 14.5], [10.205, 2.528, 10.22], [7.87, 4.701, 11.752], [8.7, 7.552, 10.634], [0.911, 3.598, 12.875], [8.789, 5.128, 16.748], [7.953, 4.512, 14.095]]}, "run_times": ["melt and quench of 2 cells with the learned potential PET-MAD, 64 runs (157 atoms): 1,968 to 5,883 s each on 4 vCPUs (AMD EPYC, Intel Xeon).", "r²SCAN relaxation, 127 runs (157 atoms): 94 to 970 s each on 16 vCPUs (AMD EPYC, Intel Xeon).", "HSE06 single point, 4 runs (157 atoms): 369 to 795 s each on 16 vCPUs (AMD EPYC, Intel Xeon)."]}